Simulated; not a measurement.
{"formula": "W3MoSe8", "space_group": "P-6m2", "property": "point defect", "of": {"defect": "Se vacancy", "site": ["Se", "2h", "1/3", "2/3", 0.4369]}, "method": {"name": "DD-RSH-CAM supercell at one k-point, with the atoms held where r²SCAN+rVV10 left them after a search in PBEsol, and corrected for its size", "program": "VASP 6.6.1, with our DFT code for the band gap and the permittivities, and pydefect 0.10.1 for the correction", "known_error": "Seven anion vacancies' levels were 0.2 eV from measured ones on average."}, "caution": "Some of these results are doubtful; see the notes after them.", "structure": {"cell": {"a": 3.301, "c": 26.27}, "sites": [["W", "1a", 0, 0, 0], ["W", "2h", "1/3", "2/3", 0.2502], ["Mo", "1b", 0, 0, 0.5], ["Se", "2g", 0, 0, 0.1868], ["Se", "2g", 0, 0, 0.3136], ["Se", "2h", "1/3", "2/3", 0.0634], ["Se", "2h", "1/3", "2/3", 0.4369]], "relaxed_in": "r²SCAN+rVV10", "starting_structure": "a calculated one from the Alexandria database"}, "values": {"stable_charges": null, "transition_levels": null}, "ground_state": {"method": "r²SCAN+rVV10", "program": "our DFT code", "energy_above_hull_meV_per_atom": 1, "magnetic_order": "none"}, "notes_on_the_results": {"notes": ["Charges from +2 to −2 were calculated, in a supercell of 108 atoms whose images lie 9.9 Å apart. There, at one mean-value k-point, away from Γ, VASP relaxed eleven defect structures with PBEsol, and then, with r²SCAN+rVV10, the best at each charge that the defect held. A relaxation stops, often at its first step in the second functional, once it is predicted to gain under 4 meV more in the first or 8 meV in the second, and that gain is counted. One that runs out of steps may have up to 50 meV left. The size correction (after Kumagai and Oba) uses a static permittivity taken as 6.5 to 15.0 by axis. In our DFT code's perturbation theory with r²SCAN a polar vibration is too near zero in frequency to fix the permittivity, and that vibration is taken as real and very soft. Of three sites it is on the one that is lowest at a charge of +2, by 0.12 and 0.13 eV in PBEsol. Its other charges were started only there, and on another site its levels may differ. Of the four sites that Se has, only three were calculated.", "VASP then ran DD-RSH-CAM on three of the defect's structures and on the perfect cell, with the atoms held. Those are the states that were stable in r²SCAN or might become so, and the hybrid hasn't tested any other charge. The valence-band top is the perfect cell's highest level, moved by r²SCAN's step from its k-point to the true top, and the gap of 1.4 eV is DD-RSH-CAM's by our DFT code. These values leave out spin–orbit coupling, which narrows the ground state's gap by 0.07 eV. DD-RSH-CAM's share of exact exchange falls from 100% at short range to 8% at long range, which is the inverse of the crystal's electronic permittivity, and is half way between at 0.4 Å. Where a band edge is made of d levels whose shell isn't full, DD-RSH-CAM's gap can be far too wide: by 1 to 3 eV in the monoxides from MnO to NiO (Liu et al., 2020, J. Phys.: Condens. Matter 32, 015502). In our tests it is 0.7 eV too wide in TiO₂, whose shell is empty, and in LiCoO₂, whose cobalt has no moment, it is 6.5 eV where HSE06 gives 4.2.", "Its levels in DD-RSH-CAM aren't settled, since not every run finished soundly.", "Counting from the valence-band top, the study from r²SCAN+rVV10's energies, in HSE06's gap of 1.4 eV, has (0/−1) at 0.89 eV. That puts (0/−1) 0.54 eV below HSE06's conduction-band bottom.", "These further numbers aren't settled. By DD-RSH-CAM's own states, at 0 and −1, (0/−1) lies 0.50 eV below the conduction-band bottom.", "The remaining notes are on the crystal's structure and ground state.", "The crystal's relaxation began in space group P3m1 with 12 atoms in the primitive cell, and ended within 0.03 Å of the higher symmetry of space group P-6m2.", "At its size, the gap in r²SCAN+rVV10 is typically 20 to 40% too narrow, by our tests, and can be under half the real one."]}, "run_times": {"this_property": ["Our DFT code, r²SCAN DFPT permittivity and Born charges with their ground state (12 atoms, 200 k-points, further k-points of its own for the field's response): 64 s on 16 vCPUs (AMD EPYC).", "Our DFT code, RPA@r²SCAN dielectric matrix at one q-point with its ground state (12 atoms, 9 k-points, 1,034 empty bands, 150 eV screening cutoff): 51 s on 16 vCPUs (AMD EPYC).", "Our DFT code, DD-RSH-CAM single point (12 atoms, 64 k-points): 60 s on 16 vCPUs (AMD EPYC).", "Our DFT code, DD-RSH-CAM's screened stand-in single point with band energies (12 atoms, 64 k-points, bands at 3 k-points): 1.9 min on 16 vCPUs (AMD EPYC).", "Our DFT code, r²SCAN single point, 2 runs (12 atoms): 9 s (49 k-points) and 20 s (242 k-points) on 4 vCPUs (AMD EPYC).", "Our DFT code, r²SCAN single point with band energies, 3 runs (12 atoms): from 17 s (49 k-points, bands at 18 k-points) to 22 s (49 k-points, bands at 47 k-points) on 4 vCPUs (AMD EPYC), summing to 59 s.", "Our DFT code, HSE06 single point with band energies (12 atoms, 64 k-points, bands at 3 k-points): 82 s on 16 vCPUs (AMD EPYC).", "Our DFT code, r²SCAN DFPT Γ-point phonons, permittivity and Born charges with their ground state (12 atoms, 200 k-points, further k-points of its own for the field's response): 2.3 min on 16 vCPUs (AMD EPYC).", "pydefect, finite-size charge corrections, 12 runs: 3 to 4 s each on 4 vCPUs (AMD EPYC), summing to 39 s.", "Its runs, timed or not, include those on the perfect crystal, and the semilocal search for the defect's structures."]}}